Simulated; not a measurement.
{"formula": "Sr3Al3NbSi2O14", "space_group": "P321", "property": "infrared spectrum", "method": {"name": "r²SCAN, from the harmonic vibrations at Γ and the Born charges", "program": "dft", "known_error": "In our tests of r²SCAN on 200 measured infrared and Raman lines of 41 crystals, half of the frequencies were within 1.6% and nine in ten within 7%, soft ones worst, but no intensity was compared with a measurement."}, "notes": ["By symmetry, the optical modes are 10A1, seen in Raman spectra alone; 12A2, seen in infrared spectra alone; and 22E, seen in both Raman and infrared spectra.", "Only a few kinds of bond are examined in naming a mode's motion, so it may also stretch others.", "The lines are at their harmonic, transverse frequencies. Stability away from Γ wasn't calculated. Intensities are areas, averaged over directions and for a mole of the formula as it's written. A relative one has the largest as 100, and is null where symmetry forbids the line. Brackets give the direction of the field that is absorbed. Only the main shares of the kinetic energy are given.", "The remaining notes are on the crystal's structure and ground state.", "In a wide-gap oxide of Ti, V, Nb, Ta, Mo or W, the gap in r²SCAN is typically 0 to 15% below the measured edge of absorption, by our tests."], "caution": "Some of these results are doubtful; see the notes after them.", "structure": {"cell": {"a": 8.229, "c": 5.009}, "sites": [["Sr", "3e", 0.426, 0, 0], ["Al", "3f", 0.7421, 0, 0.5], ["Nb", "1a", 0, 0, 0], ["Si", "2d", "1/3", "2/3", 0.4708], ["O", "2d", "1/3", "2/3", 0.7897], ["O", "6g", 0.1026, 0.2231, 0.7632], ["O", "6g", 0.1649, 0.6938, 0.3412]], "relaxed_in": "r²SCAN", "starting_structure": "a calculated one from the Materials Cloud three-dimensional crystals database, as copied in the data set Massive Atomic Diversity"}, "values": {"infrared_active_lines": 34, "strongest_line_cm-1": 725, "its_intensity_km_per_mol": 2523, "total_intensity_km_per_mol": 18069, "highest_polar_longitudinal_frequency_cm-1": 1049, "lines": [{"frequency_cm-1": 77, "symmetry": "A2 (∥ c)", "relative_intensity": 4, "raman_active": false, "kinetic_energy": "O 74%, Sr 18%"}, {"frequency_cm-1": 108, "symmetry": "E (⊥ c)", "relative_intensity": 1, "raman_active": true, "kinetic_energy": "Sr 81%"}, {"frequency_cm-1": 113, "symmetry": "A2 (∥ c)", "relative_intensity": 6, "raman_active": false, "kinetic_energy": "O 48%, Sr 26%, Nb 23%"}, {"frequency_cm-1": 124, "symmetry": "E (⊥ c)", "relative_intensity": 0, "raman_active": true, "kinetic_energy": "Sr 96%"}, {"frequency_cm-1": 133, "symmetry": "A1", "relative_intensity": null, "raman_active": true, "kinetic_energy": "Sr 92%"}, {"frequency_cm-1": 142, "symmetry": "E (⊥ c)", "relative_intensity": 19, "raman_active": true, "kinetic_energy": "O 44%, Sr 34%"}, {"frequency_cm-1": 154, "symmetry": "A2 (∥ c)", "relative_intensity": 0, "raman_active": false, "kinetic_energy": "Sr 87%"}, {"frequency_cm-1": 168, "symmetry": "E (⊥ c)", "relative_intensity": 6, "raman_active": true, "kinetic_energy": "O 52%, Al 17%, Sr 15%"}, {"frequency_cm-1": 189, "symmetry": "A2 (∥ c)", "relative_intensity": 10, "raman_active": false, "kinetic_energy": "O 56%, Nb 20%"}, {"frequency_cm-1": 189, "symmetry": "E (⊥ c)", "relative_intensity": 2, "raman_active": true, "kinetic_energy": "O 48%, Nb 28%"}, {"frequency_cm-1": 202, "symmetry": "E (⊥ c)", "relative_intensity": 24, "raman_active": true, "kinetic_energy": "O 70%"}, {"frequency_cm-1": 219, "symmetry": "E (⊥ c)", "relative_intensity": 9, "raman_active": true, "kinetic_energy": "O 76%"}, {"frequency_cm-1": 223, "symmetry": "A1", "relative_intensity": null, "raman_active": true, "kinetic_energy": "O 69%, Si 28%"}, {"frequency_cm-1": 233, "symmetry": "A1", "relative_intensity": null, "raman_active": true, "kinetic_energy": "O 70%, Al 16%"}, {"frequency_cm-1": 266, "symmetry": "A1", "relative_intensity": null, "raman_active": true, "kinetic_energy": "O 94%"}, {"frequency_cm-1": 270, "symmetry": "A2 (∥ c)", "relative_intensity": 30, "raman_active": false, "kinetic_energy": "O 58%, Si 17%"}, {"frequency_cm-1": 296, "symmetry": "E (⊥ c)", "relative_intensity": 10, "raman_active": true, "kinetic_energy": "O 68%, Al 23%"}, {"frequency_cm-1": 314, "symmetry": "E (⊥ c)", "relative_intensity": 11, "raman_active": true, "kinetic_energy": "O 89%"}, {"frequency_cm-1": 327, "symmetry": "E (⊥ c)", "relative_intensity": 0, "raman_active": true, "kinetic_energy": "O 64%, Al 28%"}, {"frequency_cm-1": 338, "symmetry": "A2 (∥ c)", "relative_intensity": 5, "raman_active": false, "kinetic_energy": "O 51%, Al 35%"}, {"frequency_cm-1": 353, "symmetry": "E (⊥ c)", "relative_intensity": 0, "raman_active": true, "kinetic_energy": "O 66%, Al 27%"}, {"frequency_cm-1": 379, "symmetry": "E (⊥ c)", "relative_intensity": 8, "raman_active": true, "kinetic_energy": "O 75%, Al 19%"}, {"frequency_cm-1": 393, "symmetry": "A2 (∥ c)", "relative_intensity": 2, "raman_active": false, "kinetic_energy": "Al 47%, O 27%"}, {"frequency_cm-1": 436, "symmetry": "E (⊥ c)", "relative_intensity": 39, "raman_active": true, "kinetic_energy": "O 93%"}, {"frequency_cm-1": 458, "symmetry": "E (⊥ c)", "relative_intensity": 72, "raman_active": true, "kinetic_energy": "O 78%"}, {"frequency_cm-1": 459, "symmetry": "A1", "relative_intensity": null, "raman_active": true, "kinetic_energy": "O 50%, Al 45%"}, {"frequency_cm-1": 487, "symmetry": "E (⊥ c)", "relative_intensity": 0, "raman_active": true, "kinetic_energy": "O 83%"}, {"frequency_cm-1": 541, "symmetry": "A2 (∥ c)", "relative_intensity": 37, "raman_active": false, "kinetic_energy": "O 77%"}, {"frequency_cm-1": 551, "symmetry": "A1", "relative_intensity": null, "raman_active": true, "kinetic_energy": "O 97%"}, {"frequency_cm-1": 567, "symmetry": "E (⊥ c)", "relative_intensity": 24, "raman_active": true, "kinetic_energy": "O 73%, Al 18%"}, {"frequency_cm-1": 613, "symmetry": "E (⊥ c)", "relative_intensity": 4, "raman_active": true, "kinetic_energy": "O 53%, Al 23%, Si 21%"}, {"frequency_cm-1": 625, "symmetry": "A1", "relative_intensity": null, "raman_active": true, "kinetic_energy": "O 72%, Si 15%"}, {"frequency_cm-1": 648, "symmetry": "A2 (∥ c)", "relative_intensity": 13, "raman_active": false, "kinetic_energy": "O 71%, Al 17%"}, {"frequency_cm-1": 669, "symmetry": "E (⊥ c)", "relative_intensity": 16, "raman_active": true, "kinetic_energy": "O 46%, Al 31%, Si 19%"}, {"frequency_cm-1": 712, "symmetry": "E (⊥ c)", "relative_intensity": 85, "raman_active": true, "kinetic_energy": "O 80%, Al 19%"}, {"frequency_cm-1": 725, "symmetry": "A2 (∥ c)", "relative_intensity": 100, "raman_active": false, "kinetic_energy": "O 52%, Al 47%"}, {"frequency_cm-1": 772, "symmetry": "E (⊥ c)", "relative_intensity": 7, "raman_active": true, "kinetic_energy": "O 65%, Al 35%"}, {"frequency_cm-1": 833, "symmetry": "A1", "relative_intensity": null, "raman_active": true, "kinetic_energy": "O 93%"}, {"frequency_cm-1": 904, "symmetry": "E (⊥ c)", "relative_intensity": 84, "raman_active": true, "kinetic_energy": "O 67%, Si 32%", "motion": "stretches Si–O"}, {"frequency_cm-1": 926, "symmetry": "A1", "relative_intensity": null, "raman_active": true, "kinetic_energy": "O 90%", "motion": "stretches Si–O"}, {"frequency_cm-1": 928, "symmetry": "A2 (∥ c)", "relative_intensity": 12, "raman_active": false, "kinetic_energy": "O 89%", "motion": "stretches Si–O"}, {"frequency_cm-1": 955, "symmetry": "E (⊥ c)", "relative_intensity": 30, "raman_active": true, "kinetic_energy": "O 68%, Si 32%", "motion": "stretches Si–O"}, {"frequency_cm-1": 994, "symmetry": "A2 (∥ c)", "relative_intensity": 44, "raman_active": false, "kinetic_energy": "O 58%, Si 41%", "motion": "stretches Si–O"}, {"frequency_cm-1": 1000, "symmetry": "A1", "relative_intensity": null, "raman_active": true, "kinetic_energy": "O 60%, Si 40%", "motion": "stretches Si–O"}]}, "ground_state": {"method": "r²SCAN", "program": "dft", "energy_above_hull_meV_per_atom": 0, "magnetic_order": "none"}, "notes_on_the_results": {"notes": ["The second strongest line, at 712 cm⁻¹, is 85% as strong as the strongest, so a small error could make them change places.", "The Born charges, as means over directions and each element's atoms, are 2.50 for Sr, 2.90 for Al, 5.75 for Nb, 3.09 for Si and −2.01 for O. A line's dipole needn't follow from the mean Born charges, since their principal values run from −3.41 to −1.31 for O."]}, "run_times": {"this_property": ["r²SCAN DFPT Γ-point phonons, permittivity and Born charges with their ground state (23 atoms, 36 k-points, further k-points of its own for the field's response): 47 s on 16 vCPUs (AMD EPYC)."]}}